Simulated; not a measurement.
{"formula": "InGa6Sn2", "space_group": "C2/m", "property": "Bader charges", "method": {"name": "r²SCAN, with Bader's analysis of the density", "program": "our DFT code", "known_error": "In our tests on over 100 crystals, our DFT code's and VASP's mean charges of an element differed by 0.01 e in the median, and by about 0.3 e at most, in perchlorates, where our DFT code's match a calculation with all the electrons."}, "notes": ["A Bader charge is not an oxidation state: in a salt it's usually smaller, and in an alloy it also counts how the atoms share the space.", "Our own script averages the atoms' charges, and gives any maximum of the density on a bond between two like atoms of a non-metal or metalloid to those atoms.", "Electrons between the atoms, as in an electride, count as an atom's unless the density has a maximum there.", "The values leave out spin–orbit coupling.", "The remaining notes are on the crystal's structure and ground state.", "r²SCAN puts grey tin, the reference for Sn, about 0.1 eV per atom too far below white tin, the metal (against the real difference in Mehl et al., arXiv:2010.07168). So a metal's formation energy can be about 0.1 eV too high for each Sn atom, as our fit to measured intermetallics also finds, with a wide scatter. That changes its energy above the hull only where elemental Sn is a competing phase."], "caution": "The crystal's structure or ground state is in some doubt; see the notes after the results.", "values": {"mean_charges_e": {"In": 0.26, "Ga": -0.05, "Sn": 0.03}, "mean_basin_volumes_Å3": {"In": 25.7, "Ga": 21.0, "Sn": 27.6}}, "structure": {"cell": {"a": 12.677, "b": 6.879, "c": 4.793, "beta": 82.56}, "sites": [["In", "2a", 0, 0, 0], ["Ga", "4h", 0, 0.2978, 0.5], ["Ga", "8j", 0.1777, 0.1955, 0.6925], ["Sn", "4i", 0.3548, 0, 0.9261]], "relaxed_in": "r²SCAN", "starting_structure": "a calculated one from the Alexandria database"}, "ground_state": {"method": "r²SCAN", "program": "our DFT code", "energy_above_hull_meV_per_atom": 131, "magnetic_order": "none"}, "notes_on_the_results": {"notes": ["The remaining notes are on the crystal's structure and ground state.", "The crystal's relaxation moved far from the starting structure."]}, "run_times": {"this_property": ["Our DFT code, r²SCAN single point with Bader charges (9 atoms, 480 k-points): 20 s on 16 vCPUs (Intel Xeon)."]}}